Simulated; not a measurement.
{"formula": "CdSbS2Cl", "space_group": "Pnma", "property": "Bader charges", "method": {"name": "r²SCAN, with Bader's analysis of the density", "program": "our DFT code", "known_error": "In our tests on over 100 crystals, our DFT code's and VASP's mean charges of an element differed by 0.01 e in the median, and by about 0.3 e at most, in perchlorates, where our DFT code's match a calculation with all the electrons."}, "notes": ["A Bader charge is not an oxidation state: in a salt it's usually smaller, and in an alloy it also counts how the atoms share the space.", "Our own script averages the atoms' charges, and gives any maximum of the density on a bond between two like atoms of a non-metal or metalloid to those atoms.", "The values leave out spin–orbit coupling.", "The remaining notes are on the crystal's structure and ground state.", "The gap in r²SCAN is typically 20 to 30% too narrow, by our tests."], "structure": {"cell": {"a": 9.689, "b": 3.923, "c": 12.589}, "sites": [["Cd", "4c", -0.0029, 0.25, 0.2321], ["Sb", "4c", 0.316, 0.25, 0.9654], ["S", "4c", 0.0516, 0.25, 0.6104], ["S", "4c", 0.2392, 0.25, 0.3324], ["Cl", "4c", 0.431, 0.25, 0.6084]], "relaxed_in": "r²SCAN", "starting_structure": "a measured one from the Crystallography Open Database"}, "values": {"mean_charges_e": {"Cd": 1.1, "Sb": 1.33, "S": -0.88, "Cl": -0.66}, "mean_basin_volumes_Å3": {"Cd": 16.6, "Sb": 22.3, "S": 26.0, "Cl": 28.6}}, "ground_state": {"method": "r²SCAN", "program": "our DFT code", "energy_above_hull_meV_per_atom": 0, "magnetic_order": "none"}, "run_times": {"this_property": ["Our DFT code, r²SCAN single point with Bader charges (20 atoms, 84 k-points): 42 s on 4 vCPUs (AMD EPYC)."]}}